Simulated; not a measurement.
{"formula": "PdThTe2", "space_group": "P3m1", "property": "relaxed structure and formation energy", "method": {"name": "r²SCAN+rVV10", "program": "our DFT code", "known_error": "On layered crystals in our tests, it missed measured formation enthalpies by 0.08 eV per atom and volumes by 1.9% on average. Its competing phases and elements may have used any of our builds. Put on one zero, their energies agreed within 0.13 meV per atom in nine of ten, but about one magnetic run in fifty ended in another state."}, "notes": ["A learned potential took the relaxation's first steps, and DFT finished it. No distortion of lower symmetry was looked for, except any that an order of spins or orbitals brings, so the crystal may be unstable against one.", "The values with spin–orbit coupling rest on a further run, with no atom moved. All the others leave it out. In our tests on ThN and ThTe, the coupling raised the formation energy by 0.01 eV per atom in our DFT code, but by 0.06 and 0.03 in VASP.", "The hull is built from a list of measured and predicted phases of these elements, in the same method. Most of those were relaxed by a learned potential and then loosely by DFT, which in a few left the potential's cell as it was.", "In our tests the cohesive energies of 22 transition metals missed by 0.4 eV per atom on average, and a compound carries its elements' errors in proportion.", "In our tests the cohesive energies of Th to Cm missed by up to 1 eV per atom.", "A label such as Te1 counts that element's sites, in the structure's order.", "The formation energy is relative to fcc Pd (ferromagnetic in r²SCAN+rVV10, unlike the real metal; the moments lower that metal by about 10 meV per Pd atom), fcc Th and trigonal Te.", "Thorium has no stable isotope, so this crystal is radioactive.", "Without spin–orbit coupling, a narrow gap in r²SCAN+rVV10 of a compound of Sb, Te, Hg or Tl can be too wide as well as too narrow."], "structure": {"cell": {"a": 4.629, "c": 6.963}, "sites": [["Pd", "1a", 0, 0, 0], ["Th", "1b", "1/3", "2/3", 0.1722], ["Te", "1a", 0, 0, 0.4145], ["Te", "1c", "2/3", "1/3", 0.8762]], "relaxed_in": "r²SCAN+rVV10", "before_relaxation": {"source": "a calculated one from the Alexandria database", "space_group": "Cm", "cell": {"a": 8.075, "b": 4.662, "c": 7.38, "beta": 91}, "sites": [["Pd", "2a", 0, 0, 0], ["Th", "2a", 0.3306, 0, 0.8375], ["Te", "2a", 0.6685, 0, 0.1189], ["Te", "2a", 0.9936, 0, 0.609]]}}, "values": {"formation_energy_eV_per_atom": -1.084, "energy_above_hull_meV_per_atom": 45, "cohesive_energy_eV_per_atom": 5.04, "band_gap_eV": 0.94, "gap_is_direct": false, "least_direct_gap_eV": 1.36, "density_g_per_cm3": 7.63, "volume_Å3_per_atom": 32.29, "magnetic_order": "none", "formation_energy_with_spin_orbit_eV_per_atom": -1.082, "band_gap_with_spin_orbit_eV": 0.87, "least_direct_gap_with_spin_orbit_eV": 1.33, "dimensions_of_bonding": 2, "is_polar": true, "nearest_neighbours_Å": {"Pd–Te": 2.81, "Pd–Th": 2.93}, "neighbours": {"Pd": "4 Te (3 at 2.81 and 1 at 2.89 Å) and 3 Th at 2.93 Å [PdTe₄ tetrahedron]", "Th": "3 Pd at 2.93 Å and 6 Te (3 at 3.16 and 3 at 3.37 Å)", "Te1": "1 Pd at 2.89 Å and 3 Th at 3.16 Å", "Te2": "3 Pd at 2.81 Å and 3 Th at 3.37 Å"}, "lowest_mixture_of_other_formulas": [{"formula": "ThTe2", "space_group": "Pnma", "share_of_atoms": 0.625, "formation_energy_eV_per_atom": -1.425, "structure_is_by_analogy": true}, {"formula": "Pd3Te2", "space_group": "R32", "share_of_atoms": 0.208, "formation_energy_eV_per_atom": -0.389, "structure_is_from": "OQMD"}, {"formula": "ThPd3", "space_group": "P6_3/mmc", "share_of_atoms": 0.167, "formation_energy_eV_per_atom": -0.947, "structure_is_from": "the Materials Project"}], "energy_above_that_mixture_meV_per_atom": 45}, "notes_on_the_results": {"notes": ["The crystal's relaxation began in space group Cm with 4 atoms in the primitive cell, and ended within 0.03 Å of the higher symmetry of space group P3m1.", "Through its 4 Te, Pd shares faces with 3 Th, and corners with 6 Pd (Pd–Te–Pd 111°) and 3 Th. Through its 6 Te, Th shares faces with 3 Pd, edges with 6 Th, and corners with 3 Pd.", "The strongest bonds, judged by their lengths, form layers, and the shortest contact between those is Pd–Te at 4.08 Å.", "No other structure of this formula was found to lie lower.", "No moments survive from a start with parallel spins.", "The band gap is indirect, from Γ to a point near k = (0, 0.31, 0.3). The least direct gap lies at a point near k = (0.01, 0.22, 0.27). Here k is in the reciprocal axes of the conventional cell."]}, "run_times": {"relaxation_and_ground_state": ["The learned potential PET-MAD, first guess at the structure, which DFT may not use (4 atoms): 21 s on 4 vCPUs (AMD EPYC).", "Our DFT code, r²SCAN+rVV10 single point, 3 runs (4 atoms): from 7 s (96 k-points) to 17 s (60 k-points, spin-polarised) on 4 vCPUs (Intel Xeon), summing to 37 s.", "Our DFT code, r²SCAN+rVV10 relaxation, 3 runs (4 atoms): from 12 s (60 k-points, 9 steps) to 27 s (320 k-points, 2 steps) on 4 vCPUs, summing to 51 s.", "Our DFT code, r²SCAN+rVV10 single point with band energies, 3 runs (4 atoms, 180 k-points): from 11 s (bands at 75 k-points) to 21 s (bands at 38 k-points) on 4 vCPUs, summing to 47 s.", "Our DFT code, r²SCAN+rVV10+SOC single point with band energies (4 atoms, 96 k-points, bands at 14 k-points): 49 s on 4 vCPUs (Intel Xeon Platinum 8124M).", "Together these used 14 vCPU-minutes."]}}